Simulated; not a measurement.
{"property": "local vibrational modes of a defect", "host": "germanium", "formula": "Ge", "defect": "Ga on a site of Ge paired with P on a site of Ge", "symbol": "Ga_Ge–P_Ge", "charge": "0", "space_group_of_the_host": "Fd-3m", "series": ["Local modes of P on a site of Ge paired with another defect, in germanium", "Local modes of Ga_Ge–P_Ge in germanium, by charge", "Local modes of Ga_Ge–P_Ge(0) across hosts"], "method": "Every value is calculated by DFT, and not measured, in the plane-wave PAW program VASP 6.6.1, and is in the meta-GGA r²SCAN unless it's under another method's name. The cell has 64 sites, on the measured lattice (at 298 K, doi:10.1107/S0021889875010965), with a shifted 2×2×2 k-mesh, a cutoff of 500 eV and the PAW files Ga_d_GW, Ge_d and P_GW. Each run began with a rough one in PBEsol. The form and spin that it starts from were the lowest at this charge in HSE06, in a search of many sites, shapes and spins in our DFT code, on an earlier build, in which this charge is stable for some Fermi levels. That leaves out states whose carrier spreads into the host's bands. Such a search misses a lower form in about 4% of cases. r²SCAN relaxed that start, and moved the light atom (P#1) by ±0.02 Å along three axes. The other force constants began as the perfect supercell's in r²SCAN, with guessed springs for new bonds. Those that a local mode needs were then calculated, by further moves along it, until at least 95% of it lay along calculated moves. That analysis is by our own code. To compare methods, r²SCAN, the screened hybrid HSE06 and the GGAs PBEsol and RPBE were each set to relax the defect in a cell of 64 sites with one k-point, and to move it there along the highest of those modes, up to three (only the highest of a degenerate set), allowing for a small change in their shape. All keep that one lattice. Each method's own would change its values. There is no dispersion term, spin–orbit coupling, temperature or zero-point expansion of the lattice.", "lab_check": "For modes of heavier atoms, r²SCAN passed a check against 45 measured lines in semiconductors, with none in an oxide. It found no mode for one. Its harmonic values of the rest were 2.0% off on average and 9% at worst, and its changes between defects in one host were 8% off, with the right sign in 269 of the 270 that were over 3%. HSE06 was about 2% off, and PBEsol and RPBE 3 to 4% too low. Over both H and heavier atoms, 45 isotope shifts were 4.6% off. Most of the measured lines were read in abstracts, reviews and tables, and no mode in a gap of the host's bands was among them.", "known_error": "No larger cell was tried in this host. In silicon, a cell of this size with this k-mesh mostly gave wavenumbers up to 3% lower than one of 216 sites, and another structure for H beside Pt or Ag. Harder PAW files at 950 eV changed 115 defects' modes by 0.5% on average and 7% at most. Moving every atom changed three defects' by at most 0.2%. A mode near a band's edge can count as local in one cell and not in another, and one can be missed if it's weakly localised, above all in a gap, or if it lies mostly on a displaced neighbour. Under 1,000 cm⁻¹ HSE06's values, which come from its forces, are now and then rough. ", "definitions": "A local mode here lies outside the perfect crystal's phonon bands (over 1% above their top, or in a gap and 2.5% clear of them), and has at least 30% of its kinetic energy on the light atoms and their neighbours. The defect's other atoms may have modes of their own, which are given apart, and only where they were calculated and lie over 2% above the bands. The point group is that of the atoms within about 3 Å of the defect, to 0.05 Å. Modes that it makes degenerate are given as one, at their mean, since the cell's shape and its k-points can split them, and can lower the point group too. Wavenumbers are harmonic unless they're called anharmonic, and are for each element's commonest isotope. Whether a mode shows in infrared absorption or Raman scattering isn't calculated. A light atom's force constants and own wavenumbers are with every other atom held, along its three principal axes, and aren't lines of a spectrum. Its quartiles are those of the wavenumbers among which its kinetic energy along that axis is shared once all atoms move. Inside the host's bands these are rough, since they rest mostly on the perfect crystal's force constants, and are no sharp lines. A small v is a vacancy.", "structure_in_r²SCAN": {"shape": "One Ga lies on a 4-fold site of Ge, with 1 P at 2.42 Å and 3 Ge at 2.43 Å. One P lies on a 4-fold site of Ge, with 3 Ge at 2.41 Å and 1 Ga at 2.42 Å. Those two atoms are 2.42 Å apart.", "point_group": "C3v", "atoms_Å": {"P#1": "0.000 0.000 0.000", "Ge#2": "1.392 1.389 -1.388", "Ge#3": "-1.388 1.389 1.392", "Ge#4": "-1.388 -1.392 -1.389", "Ga#5": "1.399 -1.399 1.399"}, "largest_force_left_eV/Å": 0.006}, "electrons_in_r²SCAN": {"net_spin_μB": 0, "least_gap_within_one_spin_at_the_k_point_eV": 0.84, "energies_of_other_net_spins_above_it_unrelaxed_with_64_sites_and_one_k_point_eV": {"2 μB": 0.79}}, "top_of_the_host's_phonon_bands_in_r²SCAN": "297 cm⁻¹, from the force constants of a perfect cell of 216 sites.", "local_modes": [{"r²SCAN_wavenumber_cm⁻¹": 339, "degeneracy": 2, "split_in_this_cell_into_cm⁻¹": [339, 339], "lies": "14% above the host's phonon bands", "shares_of_its_kinetic_energy": {"P#1": 0.78, "Ge#3": 0.06, "Ge#4": 0.06, "Ge#2": 0.06}, "by_method_with_64_sites_and_one_k_point_cm⁻¹": {"r²SCAN": 342, "HSE06": 352, "PBEsol": 334, "RPBE": 344}, "methods'_range_as_%_of_their_mean": 5.4}, {"r²SCAN_wavenumber_cm⁻¹": 338, "degeneracy": 1, "lies": "14% above the host's phonon bands", "shares_of_its_kinetic_energy": {"P#1": 0.77, "Ga#5": 0.09, "Ge#2": 0.04, "Ge#4": 0.03, "Ge#3": 0.03}, "moves_for_a_longest_of_1": {"P#1": "-0.55 0.58 -0.60", "Ge#2": "0.02 -0.10 0.10", "Ge#3": "0.09 -0.09 0.03", "Ge#4": "0.09 -0.02 0.09", "Ga#5": "0.13 -0.13 0.13"}, "changes_of_bonds_with_those_moves": {"P#1–Ge#4": -0.42, "P#1–Ge#3": -0.39, "P#1–Ge#2": -0.47, "P#1–Ga#5": 1.23}, "direction_of_P#1's_move": "2° from a ⟨111⟩ direction", "by_method_with_64_sites_and_one_k_point_cm⁻¹": {"r²SCAN": 340, "HSE06": 346, "PBEsol": 336, "RPBE": 342}, "methods'_range_as_%_of_their_mean": 3.0}], "light_atoms_in_r²SCAN": [{"atom": "P#1", "neighbours_Å": {"Ge#4": 2.407, "Ge#3": 2.407, "Ge#2": 2.407, "Ga#5": 2.423}, "principal_axes": [{"axis": "-0.22 0.59 0.78", "force_constant_eV/Å²": 10.9, "own_wavenumber_cm⁻¹": 310, "quartiles_cm⁻¹": [340, 340, 340]}, {"axis": "0.81 0.55 -0.19", "force_constant_eV/Å²": 10.9, "own_wavenumber_cm⁻¹": 310, "quartiles_cm⁻¹": [340, 340, 340]}, {"axis": "-0.54 0.59 -0.60", "force_constant_eV/Å²": 10.9, "own_wavenumber_cm⁻¹": 309, "quartiles_cm⁻¹": [340, 340, 340]}]}], "bonds_by_method_with_64_sites_and_one_k_point_Å": {"mean from P#1 to Ge#4, Ge#3 and Ge#2": {"r²SCAN": 2.407, "HSE06": 2.402, "PBEsol": 2.405, "RPBE": 2.402}}, "host_crystal": {"primitive_cell_Å": ["0.0000 2.8289 -2.8289", "-2.8285 -2.8288 0.0000", "0.0000 2.8289 2.8289"], "supercell_matrices": {"64 sites": [[2, 4, 2], [2, 0, 2], [2, 0, -2]]}}, "run_times": ["r²SCAN relaxation, force constants and local modes, in VASP, in the small cell, on a 2×2×2 k-mesh (64 atoms): 4,180 s on 32 vCPUs (AMD EPYC).", "r²SCAN relaxation and displacements, in VASP, in the small cell (64 atoms): 1,157 s on 16 vCPUs (Intel Xeon).", "HSE06 relaxation and displacements, in VASP, in the small cell (64 atoms): 3,167 s on 32 vCPUs (Intel Xeon).", "PBEsol relaxation and displacements, in VASP, in the small cell (64 atoms): 605 s on 16 vCPUs (AMD EPYC).", "RPBE relaxation and displacements, in VASP, in the small cell (64 atoms): 557 s on 16 vCPUs (AMD EPYC).", "r²SCAN single point at another spin, in VASP, in the small cell (64 atoms): 182 s on 32 vCPUs (AMD EPYC)."]}